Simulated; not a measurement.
{"material": "amorphous SiO₂/largely crystalline HfO₂ with an oxide layer of 75% Sc and 25% Al", "family": "dipole layers between amorphous silica and largely crystalline hafnia", "design": {"dopant": "Sc", "codopant": "Al", "share": 25}, "added_cations_1e14_per_cm2": {"Al": 1.81, "Sc": 5.44}, "method": "Learned potentials made this structure. NEP89 quenched the two films, and PET-MAD relaxed them, and then, with every mass set to 25 u, melted the middle of the stack at 5000 K, held it at 3200 K for 4.5 ps, cooled it to 1400 K in 9 ps and then to 100 K, and relaxed it. r²SCAN at 500 eV (PAW, Γ point, dipole correction) then relaxed it for up to 12 steps, towards 0.12 eV/Å. Atoms tagged 0 stayed where the potentials put them, and those tagged 2 moved as one body. The undoped stacks' and crystalline oxides' values were calculated beforehand in the DFT code, with the same PAW files. A threshold shift is the vacuum step of a blank, which is the same stack with a layer of HfO₂, less this stack's.", "check_against_measurements": "This method missed its check: for six elements, differences between mean shifts were 0.32 V off, where 0.25 was allowed and predicting no change gives 0.44. That supports a large change's direction, and not its size. The other quantities are unchecked. Measured with Al alone, in other stacks: +40 mV for each 10¹⁴/cm² (Suarez-Segovia et al., IEEE Electron Device Letters), and +0.12 V for 0.56 nm of its oxide (Zheng et al., IEEE Transactions on Electron Devices, 2022). Measured with Sc alone, in other stacks: −0.05 V for a whole film of its oxide, with fixed charge taken out (Adachi et al., ECS Transactions 11(4), 157, 2007).", "limits": "There is no silicon channel, gate metal or fixed charge, and the layer was put at the interface by hand. The potentials have no explicit long-range electrostatics. PET-MAD's energies favour large dipoles more than r²SCAN's do, so it probably exaggerates differences between layers. The slab's free faces can set its gap. The melt's height is fixed by an assumed volume for each oxide, which the added thickness mostly repeats.", "note": "This is one small glass. Its step scatters from glass to glass by 0.6 to 1.2 V, depending on the layer, so only the mean of many is a prediction. A state's shares are as the DFT code divides it among the atoms, and another division would give other shares.", "zero_of_the_shifts": "The blank only adds HfO₂ to HfO₂, which should shift nothing, yet its vacuum step lies 0.26 ± 0.05 V from that of the stack with no layer, for an unknown cause. So the zero of these shifts is unsure by about that much, and those from the blank were mostly more negative than the measured ones. This layer's mean shift is negative from the blank and positive from the stack with no layer, so the calculation doesn't show which way it moves a threshold.", "threshold_shift_of_all_cells_V": {"mean": -0.063, "standard_error": 0.067, "cells": 127, "mean_from_the_stack_with_no_layer": 0.198}, "r2SCAN": {"vacuum_step_hafnia_less_silica_eV": -1.297, "slab_gap_eV": 4.337, "highest_filled_state_shares": {"Si": 0.0, "O": 0.93, "Hf": 0.06, "Al": 0.0, "Sc": 0.01}, "lowest_empty_state_shares": {"Si": 0.02, "O": 0.35, "Hf": 0.1, "Al": 0.0, "Sc": 0.53}, "threshold_shift_V": -0.176, "largest_force_left_eV_per_angstrom": 0.263, "dopants": {"Al": {"effective_coordination_number": 4.85, "oxygen_bond_angstrom": 1.868, "share_of_its_oxygens_on_Si": 0.22, "share_of_its_oxygens_on_Hf": 0.67}, "Sc": {"effective_coordination_number": 4.55, "oxygen_bond_angstrom": 2.055, "share_of_its_oxygens_on_Si": 0.42, "share_of_its_oxygens_on_Hf": 0.65}}, "Si_O_Si_bridges": 43, "oxygens_on_one_Si": 10, "O_O_bonds": 0}, "structure_from_the_learned_potentials": {"cell_angstrom": [10.5, 10.5, 29.0], "elements": "Si Si O O O O O Si O O Si O O O Si O O O Si O O Si Si O O O O Si O O O O Si O Si O Si O Si O O O O O Si O Si Si Si O O Si Si O O O O O O Si O O O O O Si O Si Si O Si O O O O Hf O Hf Hf Hf O O O O O O Hf Hf Hf O O O Hf Hf Hf O O O O O Hf O O O O Hf Hf O O Hf O Hf O O O Hf Hf O O O Hf Hf O O Hf O Hf Hf O Hf O Hf O O O O O O O O O O O O O Al O Sc O O O O O O O O O Sc Sc Sc O Al Sc Sc", "tags": "00011101010000001100100100011011000111101101111110000000010110110001011022212212211211211212211211212222111122221212121212111122212211111111222211111111111111111111", "positions_angstrom": [[7.484, 8.54, 6.385], [7.099, 0.85, 6.373], [1.597, 6.34, 6.042], [3.677, 1.07, 10.295], [5.348, 4.76, 12.405], [10.064, 8.527, 11.488], [4.735, 9.194, 9.051], [2.767, 2.434, 14.664], [6.748, 2.186, 5.507], [10.353, 0.66, 11.337], [2.865, 2.581, 6.51], [6.34, 3.605, 7.617], [8.898, 7.745, 6.431], [1.711, 3.65, 6.073], [1.023, 4.974, 6.684], [5.766, 0.5, 7.273], [2.734, 5.368, 12.585], [7.904, 4.785, 12.147], [5.43, 6.338, 6.148], [4.28, 2.982, 5.87], [6.546, 2.556, 11.612], [6.027, 9.98, 8.523], [9.657, 0.68, 8.203], [9.596, 2.931, 11.501], [5.428, 6.012, 7.763], [2.886, 7.628, 7.999], [1.308, 4.886, 8.286], [3.796, 4.186, 12.239], [1.383, 6.322, 10.63], [9.919, 5.189, 6.492], [6.547, 0.3, 9.773], [0.049, 5.056, 12.573], [6.574, 5.019, 8.4], [10.076, 2.051, 8.998], [5.82, 3.424, 6.076], [1.55, 2.61, 10.44], [9.37, 9.877, 10.923], [2.087, 0.326, 12.256], [1.311, 6.064, 12.247], [6.456, 7.503, 5.719], [4.566, 10.149, 12.356], [9.72, 5.062, 10.074], [7.07, 8.876, 7.933], [2.761, 0.801, 14.657], [6.513, 4.109, 11.426], [6.476, 4.784, 9.974], [9.428, 4.517, 11.558], [3.281, 10.352, 11.354], [10.094, 8.297, 13.128], [3.097, 2.569, 8.109], [2.08, 8.963, 5.913], [1.762, 10.338, 6.744], [2.645, 7.499, 6.395], [8.332, 1.097, 7.393], [2.472, 10.2, 8.187], [7.482, 9.965, 5.573], [10.321, 6.966, 8.443], [2.752, 9.034, 10.497], [4.007, 6.961, 5.705], [0.5, 5.823, 9.376], [1.166, 2.737, 14.452], [2.395, 1.121, 5.989], [9.408, 9.997, 9.299], [3.77, 3.661, 10.677], [0.201, 0.15, 7.073], [9.241, 6.435, 7.322], [7.943, 5.784, 8.013], [0.048, 2.057, 10.534], [3.154, 8.936, 8.921], [0.91, 7.286, 13.217], [3.04, 2.47, 9.772], [5.884, 4.93, 5.421], [5.633, 4.173, 21.563], [5.636, 7.674, 21.556], [8.161, 0.68, 21.757], [0.083, 7.677, 19.318], [8.158, 7.678, 21.754], [4.377, 0.673, 23.14], [5.841, 0.785, 19.304], [9.626, 4.176, 23.152], [2.907, 7.67, 21.747], [6.824, 4.634, 17.694], [3.756, 8.051, 18.905], [0.386, 0.686, 21.559], [7.109, 0.688, 17.75], [1.509, 6.031, 19.962], [4.378, 4.171, 23.146], [7.139, 1.26, 15.645], [4.546, 10.081, 14.654], [5.667, 2.425, 23.52], [9.618, 5.733, 19.3], [0.382, 4.173, 21.569], [9.627, 7.676, 23.141], [8.596, 5.537, 17.476], [0.324, 4.065, 19.375], [3.227, 2.419, 23.575], [1.456, 9.405, 19.864], [9.481, 9.615, 19.034], [0.418, 9.428, 23.503], [9.968, 4.052, 17.428], [1.795, 9.424, 22.036], [0.384, 7.672, 21.558], [2.911, 0.676, 21.75], [3.228, 9.421, 23.561], [6.612, 9.389, 19.726], [0.278, 0.679, 19.43], [5.909, 4.266, 19.472], [6.258, 7.836, 17.538], [8.477, 5.931, 23.574], [9.63, 0.677, 23.144], [5.637, 0.683, 21.561], [1.791, 2.423, 22.049], [1.412, 7.639, 17.839], [5.666, 9.424, 23.508], [4.433, 5.688, 19.485], [7.043, 5.926, 22.045], [2.868, 2.299, 18.089], [8.158, 4.177, 21.766], [2.02, 4.227, 18.141], [3.228, 5.926, 23.572], [5.548, 7.492, 19.461], [7.045, 9.428, 22.044], [1.816, 2.351, 19.881], [5.162, 0.87, 15.902], [7.876, 9.183, 17.772], [6.724, 2.453, 19.969], [4.375, 7.671, 23.135], [1.79, 5.921, 22.048], [8.479, 9.427, 23.572], [2.802, 6.17, 18.345], [0.417, 5.928, 23.52], [7.043, 2.427, 22.051], [3.985, 0.566, 18.662], [5.965, 5.884, 15.347], [9.041, 7.512, 17.687], [3.814, 8.833, 16.145], [6.925, 6.013, 19.945], [3.306, 3.04, 16.062], [8.024, 9.716, 15.876], [4.721, 3.142, 18.273], [8.479, 2.426, 23.579], [5.666, 5.925, 23.512], [0.419, 2.423, 23.523], [2.907, 4.172, 21.763], [5.834, 8.398, 14.702], [5.117, 7.397, 16.065], [10.456, 9.624, 13.956], [10.061, 3.502, 15.516], [4.005, 6.054, 16.736], [8.962, 2.013, 15.165], [6.677, 0.171, 13.923], [8.053, 10.039, 11.79], [3.589, 3.04, 13.373], [1.5, 0.754, 17.752], [9.769, 2.363, 19.481], [8.617, 7.853, 13.669], [6.43, 3.228, 15.19], [2.717, 9.424, 17.915], [0.811, 0.756, 13.552], [7.169, 4.875, 14.321], [8.802, 5.12, 15.428], [7.46, 9.034, 14.315], [5.108, 4.25, 16.401], [6.39, 0.577, 11.68]]}, "structure_after_r2SCAN": {"cell_angstrom": [10.5, 10.5, 29.0], "elements": "Si Si O O O O O Si O O Si O O O Si O O O Si O O Si Si O O O O Si O O O O Si O Si O Si O Si O O O O O Si O Si Si Si O O Si Si O O O O O O Si O O O O O Si O Si Si O Si O O O O Hf O Hf Hf Hf O O O O O O Hf Hf Hf O O O Hf Hf Hf O O O O O Hf O O O O Hf Hf O O Hf O Hf O O O Hf Hf O O O Hf Hf O O Hf O Hf Hf O Hf O Hf O O O O O O O O O O O O O Al O Sc O O O O O O O O O Sc Sc Sc O Al Sc Sc", "tags": "00011101010000001100100100011011000111101101111110000000010110110001011022212212211211211212211211212222111122221212121212111122212211111111222211111111111111111111", "positions_angstrom": [[7.484, 8.54, 6.385], [7.099, 0.85, 6.373], [1.597, 6.34, 6.042], [3.738, 1.132, 10.268], [5.421, 4.905, 12.254], [10.352, 8.516, 11.41], [4.735, 9.194, 9.051], [3.322, 2.589, 14.486], [6.748, 2.186, 5.507], [10.406, 0.611, 11.255], [2.865, 2.581, 6.51], [6.34, 3.605, 7.617], [8.898, 7.745, 6.431], [1.711, 3.65, 6.073], [1.023, 4.974, 6.684], [5.766, 0.5, 7.273], [2.822, 5.218, 12.526], [8.063, 4.882, 12.047], [5.43, 6.338, 6.148], [4.28, 2.982, 5.87], [6.681, 2.658, 11.513], [6.027, 9.98, 8.523], [9.657, 0.68, 8.203], [9.684, 2.903, 11.507], [5.428, 6.012, 7.763], [2.886, 7.628, 7.999], [1.308, 4.886, 8.286], [3.972, 4.192, 12.041], [1.481, 6.29, 10.573], [9.919, 5.189, 6.492], [6.676, 0.262, 9.736], [0.121, 5.085, 12.517], [6.574, 5.019, 8.4], [10.076, 2.051, 8.998], [5.82, 3.424, 6.076], [1.593, 2.631, 10.416], [9.509, 9.797, 10.891], [2.177, 0.529, 12.334], [1.472, 5.991, 12.172], [6.456, 7.503, 5.719], [4.708, 10.311, 12.278], [9.799, 5.019, 10.006], [7.07, 8.876, 7.933], [3.265, 0.96, 14.669], [6.637, 4.218, 11.429], [6.559, 4.845, 9.963], [9.545, 4.479, 11.474], [3.319, 10.477, 11.384], [10.499, 8.287, 13.04], [3.097, 2.569, 8.109], [2.08, 8.963, 5.913], [1.762, 10.338, 6.744], [2.645, 7.499, 6.395], [8.332, 1.097, 7.393], [2.472, 10.2, 8.187], [7.482, 9.965, 5.573], [10.321, 6.966, 8.443], [2.786, 9.144, 10.521], [4.007, 6.961, 5.705], [0.543, 5.837, 9.346], [1.743, 2.967, 14.444], [2.395, 1.121, 5.989], [9.403, 9.961, 9.274], [3.839, 3.756, 10.475], [0.201, 0.15, 7.073], [9.241, 6.435, 7.322], [7.943, 5.784, 8.013], [0.116, 2.018, 10.522], [3.154, 8.936, 8.921], [1.246, 7.239, 13.139], [3.074, 2.506, 9.736], [5.884, 4.93, 5.421], [6.556, 4.481, 21.147], [6.558, 7.982, 21.141], [9.084, 0.988, 21.342], [0.933, 8.032, 18.92], [9.081, 7.986, 21.338], [5.299, 0.981, 22.725], [6.707, 1.101, 18.887], [10.549, 4.484, 22.737], [3.829, 7.978, 21.332], [7.606, 4.938, 17.276], [4.617, 8.336, 18.562], [1.309, 0.994, 21.143], [7.959, 1.006, 17.313], [2.437, 6.317, 19.573], [5.301, 4.479, 22.73], [7.802, 1.564, 15.233], [5.108, 10.39, 14.486], [6.589, 2.733, 23.104], [10.554, 6.085, 19.0], [1.305, 4.482, 21.154], [10.55, 7.984, 22.726], [9.382, 5.873, 17.331], [1.223, 4.362, 19.012], [4.15, 2.727, 23.159], [2.323, 9.72, 19.468], [10.343, 9.963, 18.562], [1.341, 9.736, 23.088], [10.629, 4.245, 17.229], [2.718, 9.732, 21.62], [1.307, 7.98, 21.143], [3.833, 0.984, 21.334], [4.151, 9.729, 23.146], [7.486, 9.696, 19.274], [1.11, 0.997, 19.042], [6.734, 4.55, 19.048], [7.07, 8.132, 17.113], [9.4, 6.239, 23.158], [10.553, 0.985, 22.728], [6.56, 0.992, 21.145], [2.714, 2.732, 21.633], [2.252, 7.948, 17.458], [6.589, 9.732, 23.092], [5.307, 5.991, 19.073], [7.966, 6.234, 21.63], [3.733, 2.604, 17.684], [9.081, 4.485, 21.35], [2.843, 4.531, 17.711], [4.151, 6.234, 23.156], [6.418, 7.791, 19.052], [7.968, 9.736, 21.629], [2.714, 2.694, 19.485], [5.847, 1.235, 15.68], [8.669, 9.492, 17.279], [7.6, 2.757, 19.556], [5.298, 7.979, 22.72], [2.713, 6.229, 21.632], [9.402, 9.735, 23.156], [3.652, 6.474, 17.936], [1.34, 6.236, 23.104], [7.965, 2.735, 21.635], [4.82, 0.866, 18.354], [6.795, 6.248, 14.986], [9.857, 7.84, 17.355], [4.571, 9.1, 15.934], [7.85, 6.297, 19.466], [4.118, 3.336, 15.667], [8.531, 9.927, 15.353], [5.587, 3.404, 17.856], [9.402, 2.734, 23.164], [6.589, 6.233, 23.097], [1.341, 2.731, 23.107], [3.83, 4.48, 21.348], [6.342, 8.686, 14.231], [5.865, 7.689, 15.686], [10.825, 9.585, 13.894], [10.595, 3.673, 15.35], [4.82, 6.311, 16.314], [9.865, 1.898, 14.846], [7.06, 0.554, 13.6], [8.19, 9.797, 11.853], [3.967, 2.92, 13.031], [2.325, 1.085, 17.377], [10.645, 2.665, 19.226], [9.0, 7.76, 13.525], [7.534, 3.595, 14.838], [3.542, 9.747, 17.656], [1.121, 0.847, 13.932], [8.299, 5.73, 14.038], [9.738, 5.548, 15.321], [7.93, 9.312, 13.727], [6.037, 4.536, 15.911], [6.509, 0.699, 11.581]]}, "run_times": ["melt and quench of 2 cells with the learned potential PET-MAD, 64 runs (164 atoms): 2,057 to 5,938 s each on 4 vCPUs (AMD EPYC, Intel Xeon).", "r²SCAN relaxation, 128 runs (164 atoms): 103 to 852 s each on 16 vCPUs (AMD EPYC, Intel Xeon).", "HSE06 single point, 4 runs (164 atoms): 403 to 654 s each on 16 vCPUs (AMD EPYC)."]}